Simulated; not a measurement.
{"formula": "YbUTe4", "space_group": "Imm2", "property": "Bader charges", "method": {"name": "r²SCAN+rVV10, with Bader's analysis of the density", "program": "our DFT code", "known_error": "In our tests on over 100 crystals, our DFT code's and VASP's mean charges of an element differed by 0.01 e in the median, and by about 0.3 e at most, in perchlorates, where our DFT code's match a calculation with all the electrons."}, "notes": ["Sites are numbered by element in the order of the structure's list, and are given only where an element's atoms differ by 0.05 e or more.", "A Bader charge is not an oxidation state: in a salt it's usually smaller, and in an alloy it also counts how the atoms share the space.", "Our own script averages the atoms' charges, and gives any maximum of the density on a bond between two like atoms of a non-metal or metalloid to those atoms.", "Electrons between the atoms, as in an electride, count as an atom's unless the density has a maximum there.", "The values leave out spin–orbit coupling.", "The remaining notes are on the crystal's structure and ground state.", "r²SCAN binds trivalent Yb too weakly, by about 0.6 eV for each Yb atom beyond its usual error, and divalent YbCl₂ by 0.4, in our tests against measurement. It also puts Yb's filled 4f levels too high, which narrows the gap of a compound of divalent Yb or closes it.", "A partly filled 5f shell has several states in r²SCAN, and a calculation can end in one that is up to 0.1 eV per atom above the lowest, with another gap and another ranking of the magnetic orders. In our tests, r²SCAN's volumes for metals with moments on uranium ran from 4% too small to 7% too large.", "DFT can miss strong correlation in the 5f bands of uranium, so the real states at the Fermi level may be quite different.", "r²SCAN+rVV10 can give a metal moments that are too large, or that the real one lacks, and can choose the wrong order."], "caution": "The crystal's structure or ground state is in some doubt; see the notes after the results.", "structure": {"cell": {"a": 4.243, "b": 6.062, "c": 14.187}, "sites": [["Yb", "2a", 0, 0, 0], ["U", "2a", 0, 0, 0.2813], ["Te", "2b", 0, 0.5, 0.3462], ["Te", "2b", 0, 0.5, 0.9371], ["Te", "4d", 0, 0.2532, 0.6468]], "relaxed_in": "r²SCAN+rVV10", "starting_structure": "a guess, made by putting other elements into another crystal's structure, and relaxing or resizing it with learned potentials"}, "values": {"mean_charges_e": {"Yb": 1.57, "U": 1.71, "Te": -0.82}, "charges_of_unlike_sites_e": {"Te1": -1.01, "Te2": -0.98, "Te3": -0.65}, "mean_basin_volumes_Å3": {"Yb": 16.8, "U": 21.9, "Te": 35.9}}, "ground_state": {"method": "r²SCAN+rVV10", "program": "our DFT code", "energy_above_hull_meV_per_atom": 28, "magnetic_order": "antiferromagnetic"}, "notes_on_the_results": {"notes": ["The remaining notes are on the crystal's structure and ground state.", "The ground state's moments on uranium are the spins alone, without the orbital moments that spin–orbit coupling brings. The real moments on uranium, and their order, may be quite different, and in many such metals they vanish.", "In its magnetic order, a distortion shifts atoms by up to 0.01 Å, which is averaged out in the structure that is given.", "With an open 4f shell on Yb, the crystal may really have a gap: in our tests r²SCAN left none in NaYbS₂, to which HSE06 gave 2.2 eV.", "Spin–orbit coupling takes the ground state's density of states at the Fermi level from 0.88 to 1.07 per eV per atom. So large a change may come from a sharp peak, and is then unreliable."]}, "run_times": {"this_property": ["Our DFT code, r²SCAN+rVV10 single point with Bader charges (12 atoms, 288 k-points, spin-polarised): 25 min on 16 vCPUs (Intel Xeon)."]}}